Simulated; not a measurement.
{"formula": "LaRhCN", "space_group": "P4/nmm", "property": "orbital make-up of the electronic states", "method": {"name": "r²SCAN, with Löwdin's projections of the states", "program": "our DFT code", "known_error": "In our tests on 61 crystals, our DFT code and VASP agreed within 0.05 eV on a centre and 1 point on a share nine times in ten, but another choice of orbitals often changes a share by 10 to 60% of itself, and typically moves a centre by 0.1 eV, or by 0.3 for an early metal's d and 0.7 for a metal's p."}, "notes": ["Our DFT code projects the states on free atoms' orbitals, made orthogonal by Löwdin's method, and our own script averages over energy, so counts and shares are approximate.", "A shell's centre is the mean energy of the middle 80% of its filled states, over all its element's atoms, and its marks are the means around their 10% and 90% points. Its count includes its share of the bonds, so a formally empty shell has one too.", "What a shell has below the lowest energy that is counted, as in the 2s bands of N, O and F, is left out, so its count can be short.", "Energies are from the Fermi level, and states are counted down to −12 eV. A shell may have gaps between its marks, so its centre is a mean and needn't be a level. Weight in a distant band can pull a mark far out, and the centre too.", "Densities of states are of both spins, and are converged to about 5%, except beside narrow peaks and in dips. Those at the Fermi level are averaged over about 0.1 eV, so beside a steep edge they take in its tail.", "The rest of the states lies in shells that aren't named, such as most elements' outer s, or in no orbital, as between the atoms. Most metals' empty p shells aren't projected on, so their neighbours' counts and shares take in part of that weight.", "The d shell of La is wide enough to take in part of the neighbours' states, so its weight in the filled states and at the Fermi level can be too high.", "The f shell of La is empty in the free atom, so its count is mixed in from other states, and its weight in the filled states and at the Fermi level depends much on the projection."], "values": {"filled_shells": {"La 5d": {"electrons_per_atom": 1.8, "centre_eV": -3.62, "lower_mark_eV": -7.9, "upper_mark_eV": -0.5}, "La 4f": {"electrons_per_atom": 0.2, "centre_eV": -2.77, "lower_mark_eV": -7.1, "upper_mark_eV": -0.3}, "Rh 4d": {"electrons_per_atom": 8.1, "centre_eV": -3.31, "lower_mark_eV": -6.6, "upper_mark_eV": -1.4}, "C 2p": {"electrons_per_atom": 2.7, "centre_eV": -6.04, "lower_mark_eV": -8.6, "upper_mark_eV": -1.7}, "N 2p": {"electrons_per_atom": 3.7, "centre_eV": -5.09, "lower_mark_eV": -7.8, "upper_mark_eV": -2.2}}, "states_at_the_fermi_level_per_eV_per_atom": 0.3, "mean_states_per_eV_per_atom_in_ranges_from_the_fermi_level": {"−1.5 to 0 eV": 0.3, "−0.3 to 0 eV": 0.3, "0 to 0.3 eV": 0.33, "0 to 1.5 eV": 0.46}, "shares_at_the_fermi_level_percent": {"La 5d": 34, "Rh 4d": 30, "C 2p": 13, "La 4f": 8, "N 2p": 7, "the rest": 9}, "states_at_the_fermi_level_per_eV_per_atom_of_its_element": {"La 5d": 0.41, "La 4f": 0.098, "Rh 4d": 0.36, "C 2p": 0.15, "N 2p": 0.085}}, "structure": {"origin_choice": 2, "cell": {"a": 3.791, "c": 7.575}, "sites": [["La", "2c", 0.25, 0.25, 0.3249], ["Rh", "2a", 0.75, 0.25, 0], ["C", "2c", 0.25, 0.25, 0.8433], ["N", "2c", 0.25, 0.25, 0.663]], "relaxed_in": "r²SCAN", "starting_structure": "a calculated one from the Alexandria database"}, "ground_state": {"method": "r²SCAN", "program": "our DFT code", "energy_above_hull_meV_per_atom": 63, "magnetic_order": "none"}, "notes_on_the_results": {"notes": ["Within 1.5 eV of the Fermi level the density of states, per eV and atom and averaged over about 0.1 eV, is highest (0.77) at +1.30 eV. Within 1.5 eV of the Fermi level it is lowest (0.24) at −0.65 eV."]}, "run_times": {"this_property": ["Our DFT code, r²SCAN single point with density of states (8 atoms, 405 k-points, 2,601-point k-mesh for the density of states): 38 s on 4 vCPUs (Intel Xeon)."]}}